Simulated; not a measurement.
{"formula": "Ti4Mo3Ga", "space_group": "Pmmm", "property": "electric field gradients and quadrupole couplings", "method": {"name": "r²SCAN", "program": "dft", "known_error": "In our tests on 74 crystals, 83 quadrupole couplings of various elements lay typically 10% from the measured ones, and within 25% four times in five, though small ones can be far off."}, "notes": ["The gradients are for atoms at rest. Vzz is the tensor's principal value of largest size. A coupling is the size of eQVzz/h, for the isotope's tabulated quadrupole moment Q (Stone, IAEA, INDC(NDS)-0833, 2021). A site's number counts its element's sites in the structure's order."], "caution": "Some of these results are doubtful; see the notes after them.", "values": {"sites": {"Ti1": {"Vzz_1e21_V_per_m2": -0.7, "asymmetry": 0.91, "isotope": "49Ti", "quadrupole_coupling_size_MHz": 4.18, "highest_NQR_line_MHz": 0.816}, "Ti2": {"Vzz_1e21_V_per_m2": 3.07, "asymmetry": 0.26, "isotope": "49Ti", "quadrupole_coupling_size_MHz": 18.3, "highest_NQR_line_MHz": 3.9}, "Ti3": {"Vzz_1e21_V_per_m2": 1.75, "asymmetry": 0.77, "isotope": "49Ti", "quadrupole_coupling_size_MHz": 10.4, "highest_NQR_line_MHz": 2.1}, "Mo1": {"Vzz_1e21_V_per_m2": -4.03, "asymmetry": 0.6, "isotope": "95Mo", "quadrupole_coupling_size_MHz": 2.14, "highest_NQR_line_MHz": 0.605}, "Mo2": {"Vzz_1e21_V_per_m2": -5.66, "asymmetry": 0.91, "isotope": "95Mo", "quadrupole_coupling_size_MHz": 3.01, "highest_NQR_line_MHz": 0.809}, "Ga": {"Vzz_1e21_V_per_m2": 3.58, "asymmetry": 0.28, "Vzz_axis": "along a", "isotope": "69Ga", "quadrupole_coupling_size_MHz": 14.8, "highest_NQR_line_MHz": 7.49}}}, "structure": {"cell": {"a": 3.223, "b": 4.512, "c": 8.645}, "sites": [["Ti", "1a", 0, 0, 0], ["Ti", "1c", 0, 0, 0.5], ["Ti", "2r", 0, 0.5, 0.2384], ["Mo", "1f", 0.5, 0.5, 0], ["Mo", "2s", 0.5, 0, 0.2572], ["Ga", "1h", 0.5, 0.5, 0.5]], "relaxed_in": "r²SCAN", "starting_structure": "a calculated one from the Alexandria database"}, "ground_state": {"method": "r²SCAN", "program": "dft", "energy_above_hull_meV_per_atom": 58, "magnetic_order": "none"}, "notes_on_the_results": {"notes": ["By Löwdin's projections, Ga's p orbital along the axis of Vzz holds 0.83 electrons, and the two across it 0.96 each on average. These counts move charge from anions to cations, so they compare only between sites with like neighbours, and to about 0.03 electron. In our tests an imbalance of under 0.2 electron followed the gradient poorly.", "At Ti1, Ti2, Ti3, Mo1 and Mo2, a coarser mesh of k-points may change the gradient by up to a quarter, or by 0.04 × 10²¹ V/m² where it is small.", "Where the asymmetry is near 1, Vzz's sign and axis say little."]}, "run_times": {"this_property": ["r²SCAN single point with electric field gradients, 2 runs (8 atoms): 13 s (1,400 k-points) and 25 s (3,094 k-points) on 16 vCPUs (AMD EPYC).", "r²SCAN single point (8 atoms, 720 k-points): 34 s on 4 vCPUs (AMD EPYC).", "Together these used 12 vCPU-minutes."]}}